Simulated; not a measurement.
{"formula": "Ta4GeP", "space_group": "P4/mcc", "property": "optical response and colour of a metal", "method": {"name": "r²SCAN", "program": "dft", "known_error": "In our tests on 21 metals, its reflectance near 633 nm missed the measured one by 4 percentage points in the median, but by 19 to 28 in copper, TiN and AuAl₂, and in an earlier test by 38 in VN."}, "notes": ["The spectrum is that of independent particles, without local fields or spin–orbit coupling. The free electrons' damping isn't calculated, but taken as 0.1 eV. The transitions between bands are smeared by 0.1 eV, and their lifetimes, which would smooth peaks and dips, are left out.", "A reflectance is a flat surface's at normal incidence, and the colour is that of its mirror reflection in daylight. They and ε are means over polarisations. The film is free-standing and has that mean ε, and the sunlight is AM1.5G. The sphere is far smaller than the wavelength, and a value for a range is a mean over photon energy.", "The lowest plasmon is taken as the first energy at which ε₁ rises through zero with an ε₂ under 2, or under 5 if that zero is sharp. The strongest peak of energy loss can lie far higher. Over 8 eV ε₁ often grazes zero, so the plasmon can be many eV wide, and another zero could have counted. Its energy hasn't been tested against measurement."], "structure": {"cell": {"a": 6.101, "c": 5.18}, "sites": [["Ta", "8m", 0.1732, 0.3462, 0], ["Ge", "2a", 0, 0, 0.25], ["P", "2c", 0.5, 0.5, 0.25]], "relaxed_in": "r²SCAN", "starting_structure": "a calculated one from the Alexandria database"}, "values": {"unscreened_plasma_energy_of_free_electrons_eV": 3.36, "least_unscreened_plasma_energy_over_polarisations_eV": 3.2, "polarisation_of_plasmon_and_onset": "along c", "lowest_plasmon_eV": 21.17, "interband_onset_eV": null, "reflectance_percent": {"450 nm": 51, "550 nm": 51, "633 nm": 52, "650 nm": 52}, "permittivity_at_633_nm": {"ε1": 5.4, "ε2": 23}, "interband_ε2": {"0.5 eV": 83, "0.75 eV": 51, "1 eV": 38, "1.25 eV": 31, "1.5 eV": 25, "2 eV": 22, "3 eV": 20, "5 eV": 11}, "colour_CIELAB": {"L*": 77, "a*": 1, "b*": 0, "C*": 1}, "sunlight_absorbed_by_an_opaque_piece_percent": 43, "daylight_through_a_10_nm_film_percent": 21, "width_of_hyperbolic_range_eV": 0.0, "absorption_of_a_small_sphere_in_water_um2_per_um3": {"400 to 700 nm": 11, "700 to 1350 nm": 5.0}, "mean_interband_ε2_from_800_to_2500_nm": 42}, "ground_state": {"method": "r²SCAN", "program": "dft", "energy_above_hull_meV_per_atom": 87, "magnetic_order": "none"}, "notes_on_the_results": {"notes": ["The free electrons' plasma energy is 3.36 eV (3.2 across c and 3.7 along c). The plasmon is given for light polarised along c, where the crystal conducts best. That polarisation's ε₁ first rises through zero at 1.62 eV, but with an ε₂ of 19 that is too damped to count as a plasmon. The lowest zero that is sharp, or has little loss, is the plasmon at 21.17 eV.", "For light polarised along c, the ε₂ of the transitions between bands is already over 1 at 0.3 eV, the lowest energy that is looked at, so no onset is given. A clear window, in which it stays under 1 just above the plasmon, is looked for only where the plasmon lies under 5 eV.", "At 633 nm, depending on the polarisation, it reflects 54% across c and 50% along c, a contrast of 4 points.", "The absorption of a small sphere of it in water has no strong, clear peak between 0.5 and 5 eV, but rises to 40 μm² per μm³ by 5 eV. The sphere's plasmon needs ε₁ near −3.5 and a small ε₂.", "From 2.95 eV to 4.26 eV, ε₁ is negative for one polarisation and positive for another, and that is the widest of several such stretches. But to count as hyperbolic it has to be larger in size than ε₂ in both, and no such range is 0.05 eV wide. Within that stretch it comes nearest at 4.04 eV, where ε is −1.1 + 12i across c and 3.3 + 11i along c."]}, "run_times": {"this_property": ["r²SCAN single point with independent-particle optics (12 atoms, 300 k-points, 150-point k-mesh for the optics, 171 bands, k·p interpolation between the k-points): 2.4 min on 4 vCPUs (Intel Xeon)."]}}